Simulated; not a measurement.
{"material": "amorphous Sn₅₃Si₂₇Ga₂₀ oxide", "nominal_atomic_percent": {"Ga": 6.9, "O": 65.52, "Si": 9.31, "Sn": 18.28}, "how_its_cells_were_made": "The learned potential PET-MAD-S 1.6 cooled 6 melts of about 100 atoms (starting temperature 3600 to 4100 K) at 79 to 90 K/ps, with its pressure corrected to DFT's, to 45% of their starting temperature, and then to 300 K in a few ps. VASP, in r²SCAN+rVV10 without spin, then relaxed each glass's atoms and volume at 0 K. Springs kept the hot anions from pairing. So fast a quench leaves more disorder than a real glass has, and the composition may really crystallise or unmix.", "cell": "Number 1 of 6. One cell's values scatter about the glass's.", "atoms_in_the_cell": {"Ga": 6, "O": 63, "Si": 9, "Sn": 18}, "structure": {"method": "A learned potential's quench, last relaxed in r²SCAN+rVV10 by our DFT code.", "cubic_cell_side_angstrom": 10.693, "positions_angstrom": {"Ga": [[5.64, 5.52, 10.54], [8.4, 8.24, 6.02], [8.18, 8.19, 3.19], [5.76, 10.19, 8.2], [10.3, 5.99, 4.06], [7.25, 0.35, 4.32]], "O": [[6.09, 1.16, 7.58], [7.75, 9.33, 4.64], [0.32, 9.56, 4.71], [2.5, 5.35, 9.05], [10.32, 1.36, 4.53], [4.96, 7.13, 6.89], [8.21, 0.66, 6.16], [3.26, 5.3, 6.56], [8.49, 0.59, 2.69], [4.0, 9.71, 0.95], [7.05, 4.27, 2.63], [0.9, 6.39, 5.42], [2.09, 8.03, 6.93], [9.16, 7.34, 4.66], [3.59, 6.99, 4.54], [2.65, 7.37, 0.98], [1.24, 9.74, 1.75], [3.07, 9.62, 4.28], [0.41, 6.25, 0.27], [1.68, 3.76, 1.24], [2.15, 1.94, 5.51], [8.03, 2.87, 0.22], [7.28, 9.09, 1.5], [5.21, 7.35, 0.55], [4.42, 3.53, 3.62], [1.07, 3.9, 3.71], [9.75, 3.27, 2.26], [3.57, 1.96, 0.29], [10.5, 2.55, 9.93], [1.0, 7.11, 3.13], [1.78, 0.27, 9.83], [4.72, 3.1, 6.54], [7.06, 2.15, 4.07], [4.16, 4.78, 0.83], [6.34, 6.87, 9.1], [8.38, 1.74, 8.61], [9.66, 8.87, 2.23], [2.83, 2.46, 8.23], [9.57, 4.5, 5.18], [5.7, 5.4, 5.27], [0.89, 1.51, 2.09], [3.61, 8.33, 9.41], [5.51, 4.35, 9.15], [6.22, 9.83, 9.96], [7.72, 6.58, 6.86], [6.06, 1.76, 1.48], [3.94, 10.41, 7.72], [6.78, 8.85, 7.36], [8.77, 4.36, 8.89], [10.22, 6.61, 7.91], [9.61, 9.06, 7.24], [6.93, 6.89, 3.0], [7.48, 3.29, 6.56], [3.53, 1.0, 2.73], [9.3, 5.92, 2.45], [4.83, 0.75, 5.14], [1.23, 0.06, 7.37], [10.4, 1.99, 7.05], [0.67, 8.54, 9.31], [7.34, 5.94, 0.6], [0.58, 4.28, 7.17], [5.66, 10.27, 3.22], [8.87, 8.19, 9.7]], "Si": [[4.18, 10.68, 3.86], [4.38, 6.21, 5.66], [10.0, 8.1, 8.58], [6.39, 7.27, 7.56], [3.87, 8.2, 0.29], [0.62, 3.16, 2.32], [7.7, 5.71, 2.24], [8.93, 2.91, 9.62], [7.56, 1.77, 7.22]], "Sn": [[3.93, 4.15, 8.11], [2.28, 9.39, 8.43], [0.5, 7.86, 1.38], [10.46, 10.66, 2.99], [2.22, 5.43, 0.38], [7.95, 2.52, 2.16], [9.05, 4.9, 7.06], [4.33, 2.91, 1.82], [5.92, 3.51, 4.93], [1.46, 6.1, 7.3], [10.28, 0.14, 6.16], [1.0, 1.74, 8.62], [1.9, 8.05, 4.73], [5.91, 10.5, 1.21], [0.53, 3.09, 5.44], [2.42, 0.52, 1.04], [3.67, 1.39, 6.6], [7.15, 7.96, 10.59]]}}, "density": {"method": "The volume that VASP's r²SCAN+rVV10 gave after the learned potential's quench.", "known_error": "It was 4% from the measured density (root mean square) in 45 oxide glasses and dense films.", "g_per_cm3": 5.18}, "thermal_conductivity": {"method": "Calculated by the harmonic theory of Allen and Feldman, in r²SCAN+rVV10 without spin, by our plane-wave PAW DFT code. That relaxed the cell's atoms again at its volume, to 0.003 eV/Å, and found its force constants by perturbation theory, at 500 eV and Γ. They were interpolated to 4×4×4 wavevectors, with the long-ranged forces of the Born charges. A mode's diffusivity sums its couplings to the others by the heat flux, and we gave that sum's delta function a Gaussian's standard deviation of 1.3 meV, which is four spacings of the lower half of the modes. The modes have Bose–Einstein statistics, and the structure is frozen at every temperature. Anharmonicity, the long free paths of sound waves, any electrons' heat and a film's interfaces are left out.", "known_error": "It usually reads low, and it failed its check on films. For about 55 bulk oxide glasses at room temperature, it gave a median 0.8 of the measured value, and 0.65 to 1.1 for eight in ten. About a quarter of those were measured as diffusivities, which we multiplied by our own heat capacities. For 19 oxide and nitride films the median was 0.8 too, but that range was 0.5 to 1.6, and it predicted the changes between one laboratory's films no better than assuming none. In–Zn and In–Ga–Zn oxides read 0.45 to 0.75, and no oxide of Hf or Zr could be checked. Other temperatures are nearly unchecked, and the cold values can be much lower still, as Si₃N₄'s was at 100 K.", "cautions": ["Some of these results are doubtful; see the notes after them."], "at_300_k_w_per_m_k": 0.712, "along_x_y_and_z_at_300_k_w_per_m_k": [0.706, 0.721, 0.711], "by_temperature_w_per_m_k": {"100 K": 0.406, "150 K": 0.533, "200 K": 0.616, "250 K": 0.673, "300 K": 0.712, "400 K": 0.763, "500 K": 0.791, "600 K": 0.809}, "notes_on_the_results": {"cautions": ["In this cell, some interpolated modes away from Γ are imaginary, and are left out."]}}, "dielectric_response": {"method": "Perturbation theory in r²SCAN+rVV10 by our DFT code, on a shifted 2×2×2 mesh, with the ions' part from the harmonic modes at Γ. One soft mode can dominate that part in a cell.", "known_error": "These weren't themselves checked against measurements. In 356 oxide cells both constants were a median 2% above those of a method in VASP, whose static constant erred by about 25% against measured oxides. That one was 1.6 to 1.8 times too high for five of nine films with much La or Zr, and only 0.4 to 0.6 of the four highest measured constants, those of Nb₂O₅, SrTa₂O₆, LaLuO₃ and a bismuth borate.", "electronic_dielectric_constant": 3.54, "static_dielectric_constant": 11.9, "mean_born_charges_e": {"Ga": 3.1, "O": -1.92, "Si": 3.36, "Sn": 3.99}}, "run_times": ["r²SCAN+rVV10 relaxation, perturbation theory with a field and Allen–Feldman sums in our DFT code (96 atoms): 438 s on 16 vCPUs (AMD EPYC)."]}